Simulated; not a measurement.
{"series": "Scattering at RhSi(010), with about 8 annealed adsorbed atoms on each nm²", "what_changes": "the element", "about": "These values are gathered from the members' own records, and the series may have further members that aren't given here. A pair of members is compared in the methods that have both. The methods disagree on it if two put it in opposite orders, each by more than any stated margin, and it's otherwise too close to tell if one is within that margin. Signs are counted likewise. A percentage is null where the mean size is within the margin. Agreement between methods doesn't show that they're right.", "quantities": [{"quantity": "drift_lost", "methods_and_checks": ["Plane-wave PAW DFT in the DFT code gave the probabilities with which the face reflects each Bloch state at the Fermi level of a half-infinite crystal into each other one. Boltzmann's equation then gave what that costs a current along the face, with the crystal's own band velocities and one mean free path for all states. Nothing is fitted. Structures were relaxed in r²SCAN (with rVV10 under a sheet), in cells about 1 nm wide, but for steps and ordered layers. A learned potential first relaxed any defects and roughness, and annealed or melted any cover that was laid at random, which may have ordered. All methods share those structures. Faces and their endings were chosen by their geometry, and not by their energies. drift_lost is 0 for a face that keeps every electron's velocity along it, and 1 for a diffuse one, and it passes 1 where electrons are turned back. One minus it is the specularity that gives a thick film the same resistivity under Fuchs' boundary condition on this crystal's own Fermi surface. That isn't the one that the free-electron formula would fit, nor the share that keeps its wavevector. The added resistivity times the thickness is for one such face on a film that is much thicker than the mean free path, and doesn't depend on that path. Both are means over the current's directions in the face, unless one is named. A point defect's cross-section is the rise in drift_lost over the flat bare face's, times the area for each defect. The atoms are frozen. Left out are roughness on scales beyond the cell, any conduction by surface states or by a covering layer itself, collisions while an electron lingers at the face, and a thin film's own quantised bands. This method missed its lab check. The main method differed from 14 measured rises in resistivity of thin single-crystal films, of 6 elemental metals, by a factor of 1.8 on average (all too low), with a guessed roughness or cover and the other face diffuse. In the one magnet it was over fourfold too low. It differed from 12 measured effects of covering or roughening a face by a factor of 2.0 on average, and on differences between one metal's covers did hardly better than predicting none. Nearly all of those measurements are from one laboratory. No compound has a firm check. Earlier calculations of scattering at faces missed too. For adsorbates in eight small cells, a cutoff of 570 eV, a thicker slab and a denser self-consistent mesh each moved drift_lost by at most 1.5%, four times the summed k-points by at most 3% (but one bare face's by 7%), and a deeper and finer relaxation by at most 6%. Cells 1.5 times as wide moved it by at most 3% for four rough faces and by +13% for an oxidised one, and raised four lone adsorbates' cross-sections by 0 to 23%. A smearing of 0.2 eV can itself change a face's reflections. Quantum wave packets, in tight-binding models fitted to DFT, were run on wide unrelaxed films 4 to 10 nm thick, with a lifetime of 15 fs. Their rise over the bulk's resistivity was the following multiple of this model's for the same finite film: 1.07 to 1.4 for rough Cu(111) and Cu(100), 1.4 to 1.6 for rough Rh(111), 1.6 to 2.4 for rough Mo(100), 0.8 to 0.9 for flat Cu(111), 1.2 to 1.3 for flat Rh(111), and 1.6 to 1.9 for flat Mo(100). On flat Cu(100) they gave a rise of 2 to 4%, where this model gives under 0.5%."], "members": [{"member": "flat and bare", "r²SCAN": 0.73, "PBEsol": 0.733, "LAK": 0.698}, {"member": "about 8 O atoms on each nm², laid at random and annealed", "note": "Its two samples' drift_lost differs by 0.10.", "r²SCAN": 0.949, "PBEsol": 0.945, "LAK": 0.935}], "agreement": {"margin": 0.02, "all methods": {"on_each_member's_sign": {"agree": 2, "disagree": 0}, "on_each_pair's_order": {"agree": 1, "disagree": 0}}, "PBEsol against r²SCAN": {"on_each_member's_sign": {"agree": 2, "disagree": 0}, "on_each_pair's_order": {"agree": 1, "disagree": 0}, "mean_difference": -0.0005, "mean_absolute_difference_as_percent_of_the_mean_size": 0.4, "mean_absolute_difference_in_changes_between_members_as_percent_of_their_mean_size": 3.2}, "LAK against r²SCAN": {"on_each_member's_sign": {"agree": 2, "disagree": 0}, "on_each_pair's_order": {"agree": 1, "disagree": 0}, "mean_difference": -0.023, "mean_absolute_difference_as_percent_of_the_mean_size": 2.7, "mean_absolute_difference_in_changes_between_members_as_percent_of_their_mean_size": 8.2}}}]}